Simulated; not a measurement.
{"formula": "AgCr2Se4", "space_group": "Fd-3m", "property": "phonon spectrum", "method": {"name": "harmonic phonons by finite displacements in r²SCAN", "program": "The DFT code for the forces and phonopy 4.13 for the interpolation, with our own scripts for the force constants and sums", "known_error": "In our tests on crystals that r²SCAN makes magnetic metals, the highest optical frequency at Γ, without any longitudinal shift, was typically 4% from the measured one and at worst 19% (12 crystals), but it gave a stable ferromagnet (hcp Co) a large imaginary mode in two programs."}, "notes": ["The force constants are from frozen waves at 3 distinct wavevectors, on a superlattice that is at least 15 Å across.", "The electrons are smeared by 0.15 eV, which weakens any anomaly that comes from the Fermi surface.", "The sums over the modes are given whether or not the crystal survives to each temperature, and leave out anharmonicity, thermal expansion, the electrons' part and the spins' part.", "The k-points can move a metal's low modes far: in our tests a denser mesh raised one by half in one metal, and made a large imaginary one real in another.", "An instability that the Fermi surface causes between the calculated wavevectors could be missed, as could a weak one to a uniform strain.", "The Debye temperature is that of a Debye spectrum with the same mean frequency, and can lie far from the usual one, which rests on the sound waves.", "The dispersion's lines are in the reciprocal axes of the conventional cell, and run from Γ up to the wave that doubles the primitive cell. A point with * is interpolated, which is least sure for the lowest branches, and can make a real mode imaginary.", "The remaining notes are on the crystal's structure and ground state.", "Without a U, r²SCAN can turn an insulating sulfide or selenide with moments into a metal, as r²SCAN did GaV₄S₈ in our tests, though most such metals had no gap in HSE06 either.", "r²SCAN can give a metal moments that are too large, or that the real one lacks, and can choose the wrong order."], "values": {"has_imaginary_modes": false, "highest_frequency_cm-1": 264, "optical_frequencies_at_gamma_cm-1": [75, 75, 75, 81, 81, 81, 88, 88, 88, 132, 132, 137, 137, 137, 142, 142, 161, 161, 161, 169, 169, 169, 191, 202, 202, 202, 206, 206, 221, 221, 221, 221, 233, 233, 233, 260, 260, 260, 263], "frequencies_at_zone_boundary_cm-1": {"L": [36, 36, 59, 59, 76, 76, 79, 80, 84, 109, 111, 111, 112, 112, 112, 138, 138, 143, 143, 143, 156, 156, 164, 177, 177, 188, 191, 191, 205, 211, 213, 213, 216, 230, 230, 232, 232, 249, 249, 250, 259, 264], "X": [50, 50, 55, 55, 80, 80, 83, 83, 102, 102, 103, 103, 108, 108, 120, 120, 142, 142, 144, 144, 157, 157, 172, 172, 182, 182, 184, 184, 210, 210, 216, 216, 228, 228, 239, 239, 244, 244, 245, 245, 255, 255]}, "dispersion_cm-1": {"(ζ, 0, 0)": {"ζ = 0": [0, 0, 0, 75, 75, 75, 81, 81, 81, 88, 88, 88, 132, 132, 137, 137, 137, 142, 142, 161, 161, 161, 169, 169, 169, 191, 202, 202, 202, 206, 206, 221, 221, 221, 221, 233, 233, 233, 260, 260, 260, 263], "ζ = 1/2*": [30, 30, 59, 69, 69, 78, 78, 79, 79, 92, 96, 96, 118, 128, 132, 132, 142, 143, 143, 151, 158, 158, 167, 174, 174, 185, 195, 195, 206, 210, 212, 217, 220, 224, 224, 235, 235, 242, 256, 256, 256, 262], "ζ = 1": [50, 50, 55, 55, 80, 80, 83, 83, 102, 102, 103, 103, 108, 108, 120, 120, 142, 142, 144, 144, 157, 157, 172, 172, 182, 182, 184, 184, 210, 210, 216, 216, 228, 228, 239, 239, 244, 244, 245, 245, 255, 255]}, "(ζ, ζ, 0)": {"ζ = 0": [0, 0, 0, 75, 75, 75, 81, 81, 81, 88, 88, 88, 132, 132, 137, 137, 137, 142, 142, 161, 161, 161, 169, 169, 169, 191, 202, 202, 202, 206, 206, 221, 221, 221, 221, 233, 233, 233, 260, 260, 260, 263], "ζ = 1/2*": [36, 44, 60, 63, 76, 77, 78, 83, 85, 90, 97, 110, 111, 127, 130, 132, 137, 143, 144, 144, 150, 157, 172, 173, 178, 187, 190, 190, 206, 210, 214, 216, 217, 227, 230, 232, 236, 248, 248, 253, 258, 262], "ζ = 1": [50, 50, 55, 55, 80, 80, 83, 83, 102, 102, 103, 103, 108, 108, 120, 120, 142, 142, 144, 144, 157, 157, 172, 172, 182, 182, 184, 184, 210, 210, 216, 216, 228, 228, 239, 239, 244, 244, 245, 245, 255, 255]}, "(ζ, ζ, ζ)": {"ζ = 0": [0, 0, 0, 75, 75, 75, 81, 81, 81, 88, 88, 88, 132, 132, 137, 137, 137, 142, 142, 161, 161, 161, 169, 169, 169, 191, 202, 202, 202, 206, 206, 221, 221, 221, 221, 233, 233, 233, 260, 260, 260, 263], "ζ = 1/4*": [22, 22, 55, 70, 70, 76, 76, 80, 83, 83, 97, 97, 124, 124, 138, 138, 140, 143, 143, 146, 159, 159, 167, 173, 173, 189, 196, 196, 204, 211, 211, 213, 218, 225, 225, 232, 232, 243, 256, 256, 261, 263], "ζ = 1/2": [36, 36, 59, 59, 76, 76, 79, 80, 84, 109, 111, 111, 112, 112, 112, 138, 138, 143, 143, 143, 156, 156, 164, 177, 177, 188, 191, 191, 205, 211, 213, 213, 216, 230, 230, 232, 232, 249, 249, 250, 259, 264]}}, "density_of_states": {"bin_width_cm-1": 20, "percent_of_modes": [0, 2, 5, 8, 9, 7, 8, 13, 7, 7, 11, 10, 10, 2]}, "mean_frequency_cm-1": 158, "mean_frequency_by_element_cm-1": {"Ag": 100, "Cr": 200, "Se": 151}, "debye_temperature_of_the_mean_frequency_K": 302, "widest_gap_cm-1": 0, "zero_point_energy_meV_per_atom": 29.3, "vibrational_free_energy_meV_per_atom": {"50 K": 29, "100 K": 24, "200 K": 4, "298 K": -28, "600 K": -167, "1000 K": -412}, "vibrational_entropy_J_per_K_mol_atoms": {"50 K": 4.2, "100 K": 12.5, "200 K": 26.1, "298 K": 35.3, "600 K": 52.2, "1000 K": 64.9}, "isochoric_heat_capacity_J_per_K_mol_atoms": {"50 K": 7.8, "100 K": 16.4, "200 K": 22.1, "298 K": 23.6, "600 K": 24.6, "1000 K": 24.8}, "isochoric_specific_heat_at_298_K_J_per_g_K": 0.313, "mean_on_site_force_constant_N_per_m": {"Ag": 78, "Cr": 135, "Se": 121}, "rms_displacement_along_one_axis_at_298_K_Å": {"Ag": 0.115, "Cr": 0.1, "Se": 0.1}, "rms_displacement_along_one_axis_at_0_K_Å": {"Ag": 0.044, "Cr": 0.045, "Se": 0.042}}, "structure": {"origin_choice": 2, "cell": {"a": 10.673}, "sites": [["Ag", "8a", 0.125, 0.125, 0.125], ["Cr", "16d", 0.5, 0.5, 0.5], ["Se", "32e", 0.2634, 0.2634, 0.2634]], "relaxed_in": "r²SCAN", "starting_structure": "a calculated one, made by putting other elements into a structure from the Materials Project or the Crystallography Open Database and relaxing it with the learned potential PET-OMat"}, "ground_state": {"method": "r²SCAN", "program": "dft", "energy_above_hull_meV_per_atom": 0, "magnetic_order": "ferromagnetic"}, "notes_on_the_results": {"notes": ["The zone's boundary is listed only where a wave doubles the cell. The softest mode there has 62% of its kinetic energy on Se, 20% on Cr and 18% on Ag, and moves the atoms mostly across the wavevector.", "The spectrum has no gap wider than 6 cm⁻¹.", "The forces are those of its calculated ferromagnetic order at 0 K."]}, "run_times": {"this_property": ["r²SCAN single point, 15 runs (spin-polarised): from 20 s (14 atoms, 8×8×8 k-mesh) to 28 min (28 atoms, 256 k-points) on 16 vCPUs (Intel Xeon), summing to 3.9 h.", "phonopy, phonon spectrum and thermal properties from given force constants (14 atoms): 2 s on 4 vCPUs (AMD EPYC).", "phonopy, phonon density of states from given force constants (14 atoms): 2 s on 4 vCPUs (AMD EPYC).", "phonopy, phonon dispersion from given force constants (14 atoms): 2 s on 4 vCPUs (AMD EPYC).", "Together these used 62 vCPU-hours."]}}